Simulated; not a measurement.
{"material": "amorphous Y₀.₇Nd₀.₃O₁.₅ on monolayer WSe₂", "family": "amorphous insulators on monolayer channels", "design": {"channel": "WSe2", "host": "Y", "guest": "Nd", "share": 0.3, "nitrogen": 0}, "what": "one periodic stack of amorphous Y₀.₇Nd₀.₃O₁.₅ and monolayer WSe₂, with two interfaces", "formula": "Nd14W12Y32H8O73Se24", "method": "A stack is periodic, with one perfect trigonal prismatic sheet of 12 formula units between the two faces of a film of the insulator. The film was melted and quenched alone by the learned potential PET-MAD, with every mass set to 25 u, and four hydrogens on each face, which extra anions balance (two H₂O in an oxide). Restraints kept it within 21 Å, the anions apart, and each hydrogen on an anion near its face. That potential, with D3's dispersion, laid the sheet on the film and set the stack's height. Then r²SCAN+rVV10 relaxed its atoms for up to about eight steps at Γ, and r²SCAN at one other k-point lined up the sheet and the film's middle by the potentials at their atoms. The insulator's edges are medians over 6 cells of the glass alone, which PET-MAD quenched and r²SCAN relaxed. They are from PBE0 with 1/ε∞ of exact exchange, in one snapshot of PET-MAD's zero-point and 300 K vibrations. The sheet is cut from the 2H crystal, as r²SCAN+rVV10 relaxes that. Its edges are the free sheet's in HSE06, each moved as spin–orbit coupling moves r²SCAN's. The code is our DFT code, but for the crystal, the spin–orbit shifts and the glass's ε∞, which are VASP's.", "check_against_measurements": {"summary": "This method failed its check, against 20 barriers for holes by photoemission on MoS₂ and WS₂ of one or more layers. A change of insulator was 1.31 eV off (root mean square), where 0.5 was allowed and predicting no change gives 1.28. The values were 1.0 eV off, and the worst, one each of TiO₂ and ZnO, 2.5 eV. Three changes of channel on silica were 0.95 eV off, against 0.57. Six conduction edges by internal photoemission were from 0.4 eV too low to 1.4 eV too high. These figures are from before hydrogen was tethered to the anions in the melt. The channel's gap, which the barrier for electrons subtracts, is unchecked, as are the density, the permittivity and the bonds.", "properties": {}}, "known_limit": "Where our DFT code holds a lanthanide's 4f shell in the core, it uses pslibrary's PAW files with an added f projector. That projector was set by agreement with VASP, so a repeat in VASP isn't wholly independent.", "caveats": ["The barriers rest on the dipoles of the film's faces, which the potential and the assumed amount of hydrogen set, and the standard errors leave that out. The potential feels no long-range field, and nothing keeps a film unpolarised. So a stack's barriers are for the film's middle, between faces whose own can differ by 2 eV. An insulator that is grown on a sheet may meet it quite differently, and its screening of the sheet's gap isn't included.", "A stack has a gap if r²SCAN gives it over 0.3 eV at its one k-point. The others are averaged in, and the mean is unsound if they are the majority.", "The learned potential treated Nd as La. DFT has Nd with its 4f shell in the core, so the edges leave out any 4f levels.", "By our own rule, a cell is partly crystallised if its cations' strongest Bragg peak is over half a perfect crystal's. Glassy ones have 0.15 to 0.4 of it, and some lie between.", "The hybrid's gaps of these glasses can miss those of real films by about 2 eV either way. Silica's is 9.9 eV against a measured 8.9 (Afanas'ev and Stesmans, 2000).", "The quick quench leaves defects in some films, such as molecules of water, or silicon with under four anions."], "this_stack": {"electron_barrier_ev": 2.881, "hole_barrier_ev": 0.672, "r2scan_gap_at_one_k_point_ev": 1.418}, "mean_of_all_stacks": {"electron_barrier_ev": 2.738, "hole_barrier_ev": 0.817, "percent_with_a_gap": 100.0}, "partly_crystallised": false, "strongest_bragg_peak_of_the_cations": 0.5, "closest_pair_across_without_hydrogen": {"atoms": "Se–O", "angstrom": 3.05}, "hydrogens_on_no_anion": 0, "oxygens_with_two_or_more_hydrogens": 0, "quench_ps": 15.0, "structure_from_learned_potential": {"lattice_angstrom": [[11.424, 0.0, 0.0], [-5.712, 9.894, 0.0], [0.0, 0.0, 25.149]], "sites_fractional": [["W", 0.1501, 0.6682, 0.0514], ["Se", 0.8171, 0.3373, 0.9872], ["Se", 0.8188, 0.3376, 0.1177], ["W", 0.3171, 0.0041, 0.052], ["Se", 0.9836, 0.6699, 0.9861], ["Se", 0.9844, 0.6711, 0.1174], ["W", 0.1516, 0.1703, 0.0532], ["Se", 0.8176, 0.8363, 0.9863], ["Se", 0.8173, 0.8365, 0.1182], ["W", 0.3185, 0.5037, 0.0524], ["Se", 0.986, 0.1713, 0.9868], ["Se", 0.9835, 0.1702, 0.119], ["W", 0.4847, 0.8352, 0.0508], ["Se", 0.152, 0.5028, 0.9856], ["Se", 0.1521, 0.5041, 0.1185], ["W", 0.482, 0.3345, 0.0535], ["Se", 0.1509, 0.0044, 0.9862], ["Se", 0.151, 0.003, 0.119], ["W", 0.6503, 0.6697, 0.0524], ["Se", 0.3176, 0.3359, 0.9867], ["Se", 0.3171, 0.3376, 0.1197], ["W", 0.8189, 0.0039, 0.0521], ["Se", 0.485, 0.6683, 0.9851], ["Se", 0.4852, 0.6712, 0.1181], ["W", 0.6492, 0.171, 0.052], ["Se", 0.317, 0.8366, 0.9857], ["Se", 0.3177, 0.835, 0.1159], ["W", 0.8171, 0.5039, 0.0526], ["Se", 0.4828, 0.1703, 0.9859], ["Se", 0.4829, 0.1684, 0.119], ["W", 0.9849, 0.838, 0.0522], ["Se", 0.6478, 0.4998, 0.9877], ["Se", 0.6503, 0.503, 0.1189], ["W", 0.9863, 0.3381, 0.0524], ["Se", 0.6528, 0.0053, 0.9858], ["Se", 0.6499, 0.0037, 0.1165], ["O", 0.7251, 0.8546, 0.7375], ["Y", 0.2167, 0.0581, 0.6652], ["O", 0.5232, 0.3377, 0.2939], ["Y", 0.1704, 0.51, 0.2854], ["O", 0.2951, 0.9797, 0.4863], ["Y", 0.3978, 0.76, 0.8018], ["O", 0.8487, 0.4477, 0.7864], ["O", 0.0161, 0.9683, 0.4743], ["O", 0.8371, 0.1643, 0.3624], ["O", 0.0779, 0.9861, 0.5916], ["Y", 0.1441, 0.1482, 0.289], ["O", 0.8352, 0.3612, 0.5384], ["O", 0.0699, 0.6258, 0.237], ["Y", 0.0266, 0.4149, 0.7755], ["O", 0.9427, 0.7357, 0.2956], ["Y", 0.9248, 0.0468, 0.413], ["Y", 0.1229, 0.8483, 0.8029], ["Y", 0.7715, 0.1264, 0.8627], ["Y", 0.6012, 0.8966, 0.5146], ["O", 0.2184, 0.0688, 0.8051], ["O", 0.3689, 0.9208, 0.2374], ["O", 0.6215, 0.1924, 0.8593], ["O", 0.8671, 0.1717, 0.7833], ["Nd", 0.6913, 0.4095, 0.7236], ["O", 0.8172, 0.0085, 0.5528], ["O", 0.3133, 0.3962, 0.5696], ["Nd", 0.7972, 0.51, 0.4932], ["Y", 0.4472, 0.1478, 0.803], ["Y", 0.4734, 0.5586, 0.52], ["Y", 0.0477, 0.1085, 0.7847], ["Y", 0.1641, 0.8206, 0.2915], ["Y", 0.8814, 0.2083, 0.5167], ["O", 0.4889, 0.7167, 0.5754], ["O", 0.6164, 0.926, 0.8278], ["Y", 0.7905, 0.8108, 0.2831], ["O", 0.5882, 0.028, 0.3102], ["Nd", 0.8864, 0.7838, 0.6992], ["O", 0.2496, 0.0393, 0.2909], ["O", 0.6245, 0.5648, 0.6994], ["O", 0.9041, 0.0248, 0.8637], ["O", 0.1364, 0.8685, 0.7191], ["O", 0.9261, 0.3588, 0.8697], ["O", 0.7909, 0.8262, 0.6267], ["O", 0.5528, 0.3699, 0.8038], ["O", 0.7988, 0.4812, 0.3441], ["Nd", 0.2466, 0.6923, 0.4151], ["Y", 0.8658, 0.8432, 0.5403], ["Nd", 0.8093, 0.1477, 0.2711], ["Y", 0.4715, 0.1305, 0.2862], ["O", 0.1423, 0.8319, 0.3791], ["Y", 0.8181, 0.5108, 0.2616], ["O", 0.141, 0.4759, 0.375], ["O", 0.822, 0.8398, 0.3732], ["O", 0.0237, 0.2565, 0.5905], ["O", 0.0544, 0.2481, 0.4649], ["Nd", 0.7123, 0.7755, 0.8227], ["O", 0.9363, 0.0357, 0.2699], ["O", 0.0316, 0.0557, 0.6996], ["O", 0.3604, 0.5115, 0.6786], ["Nd", 0.9124, 0.4693, 0.6182], ["O", 0.9333, 0.8401, 0.7928], ["O", 0.7787, 0.6251, 0.8741], ["Y", 0.4725, 0.8078, 0.2747], ["Nd", 0.1683, 0.1771, 0.5284], ["Y", 0.6203, 0.068, 0.3975], ["O", 0.2413, 0.3618, 0.2959], ["O", 0.4758, 0.6235, 0.8018], ["O", 0.3774, 0.2541, 0.7019], ["Nd", 0.1999, 0.717, 0.6886], ["Nd", 0.5635, 0.7349, 0.6653], ["Y", 0.194, 0.4517, 0.6221], ["O", 0.6808, 0.2609, 0.2347], ["O", 0.1524, 0.6203, 0.5989], ["O", 0.3709, 0.566, 0.4495], ["O", 0.4563, 0.1323, 0.3775], ["Y", 0.5943, 0.6906, 0.4042], ["Nd", 0.4845, 0.3892, 0.625], ["O", 0.7056, 0.576, 0.422], ["O", 0.5791, 0.4364, 0.5355], ["Y", 0.913, 0.3865, 0.3793], ["O", 0.1303, 0.1403, 0.3737], ["O", 0.4966, 0.8534, 0.4301], ["O", 0.0545, 0.4479, 0.6892], ["O", 0.6746, 0.8983, 0.2309], ["O", 0.1754, 0.6574, 0.7831], ["O", 0.3324, 0.2479, 0.4573], ["Nd", 0.5327, 0.0864, 0.6358], ["O", 0.6921, 0.6036, 0.2477], ["O", 0.3412, 0.916, 0.841], ["O", 0.1733, 0.3309, 0.7821], ["O", 0.3739, 0.1721, 0.5885], ["O", 0.5651, 0.0585, 0.5465], ["O", 0.5812, 0.7245, 0.3182], ["Y", 0.3885, 0.4292, 0.7556], ["Y", 0.6727, 0.0216, 0.7441], ["O", 0.9349, 0.6886, 0.5515], ["O", 0.3666, 0.6063, 0.2422], ["Y", 0.9121, 0.6993, 0.3827], ["O", 0.2784, 0.7229, 0.3232], ["Y", 0.7378, 0.413, 0.8562], ["Y", 0.2522, 0.369, 0.4021], ["O", 0.9424, 0.3821, 0.2894], ["O", 0.4445, 0.8287, 0.7214], ["Nd", 0.1709, 0.8391, 0.5559], ["O", 0.4633, 0.4776, 0.3687], ["O", 0.2926, 0.9173, 0.6337], ["O", 0.9112, 0.6019, 0.683], ["O", 0.5635, 0.1402, 0.7364], ["O", 0.6987, 0.2909, 0.4314], ["O", 0.9869, 0.5785, 0.4314], ["O", 0.6641, 0.3253, 0.6377], ["O", 0.6707, 0.7473, 0.4927], ["Y", 0.585, 0.3749, 0.3786], ["Y", 0.2428, 0.0418, 0.4097], ["Y", 0.8955, 0.0578, 0.6343], ["O", 0.7052, 0.0394, 0.659], ["Y", 0.477, 0.5078, 0.2805], ["O", 0.7552, 0.0514, 0.4576], ["Nd", 0.4916, 0.1939, 0.5071], ["H", 0.095, 0.6388, 0.2001], ["H", 0.3506, 0.9164, 0.1998], ["H", 0.6552, 0.2523, 0.1978], ["H", 0.6889, 0.8931, 0.1935], ["H", 0.3738, 0.9386, 0.877], ["H", 0.7734, 0.6424, 0.9112], ["H", 0.9453, 0.007, 0.8936], ["H", 0.9856, 0.3921, 0.9]]}, "structure_after_r2scan": {"lattice_angstrom": [[11.424, 0.0, 0.0], [-5.712, 9.894, 0.0], [0.0, 0.0, 25.149]], "sites_fractional": [["W", 0.0968, 0.6768, 0.0504], ["Se", 0.762, 0.3465, 0.9849], ["Se", 0.7646, 0.3469, 0.1153], ["W", 0.2641, 0.0123, 0.05], ["Se", 0.9316, 0.6783, 0.9845], ["Se", 0.9311, 0.6787, 0.1173], ["W", 0.0968, 0.1775, 0.0506], ["Se", 0.7631, 0.8429, 0.9839], ["Se", 0.7641, 0.8429, 0.1154], ["W", 0.2657, 0.5122, 0.0504], ["Se", 0.9304, 0.1776, 0.984], ["Se", 0.9294, 0.1776, 0.1169], ["W", 0.4317, 0.844, 0.0495], ["Se", 0.0991, 0.5118, 0.9842], ["Se", 0.0976, 0.5096, 0.1164], ["W", 0.4306, 0.344, 0.0509], ["Se", 0.0978, 0.0121, 0.9836], ["Se", 0.0978, 0.0116, 0.1171], ["W", 0.5947, 0.6758, 0.0502], ["Se", 0.2644, 0.3442, 0.9842], ["Se", 0.2637, 0.3448, 0.1173], ["W", 0.7634, 0.0111, 0.05], ["Se", 0.4306, 0.6773, 0.9829], ["Se", 0.4307, 0.6787, 0.1174], ["W", 0.5954, 0.1771, 0.0501], ["Se", 0.2636, 0.8444, 0.9837], ["Se", 0.2644, 0.8443, 0.1154], ["W", 0.7622, 0.514, 0.0506], ["Se", 0.4304, 0.1784, 0.9834], ["Se", 0.4303, 0.1771, 0.1174], ["W", 0.9324, 0.8452, 0.0502], ["Se", 0.5944, 0.5096, 0.9839], ["Se", 0.5956, 0.5115, 0.1179], ["W", 0.931, 0.3446, 0.0499], ["Se", 0.5978, 0.0122, 0.9831], ["Se", 0.5968, 0.0106, 0.1164], ["O", 0.7448, 0.8503, 0.7372], ["Y", 0.2343, 0.0534, 0.6652], ["O", 0.5691, 0.3505, 0.295], ["Y", 0.1882, 0.5087, 0.285], ["O", 0.316, 0.9726, 0.4891], ["Y", 0.4104, 0.7506, 0.8031], ["O", 0.8544, 0.4281, 0.7866], ["O", 0.0402, 0.9651, 0.4746], ["O", 0.8499, 0.1678, 0.3682], ["O", 0.0932, 0.9753, 0.592], ["Y", 0.1567, 0.1467, 0.2923], ["O", 0.8772, 0.3748, 0.5415], ["O", 0.0986, 0.6316, 0.2357], ["Y", 0.04, 0.4178, 0.7671], ["O", 0.9528, 0.7268, 0.298], ["Y", 0.9405, 0.0451, 0.4173], ["Y", 0.1416, 0.8442, 0.8011], ["Y", 0.7787, 0.1212, 0.858], ["Y", 0.6174, 0.8946, 0.5172], ["O", 0.2246, 0.0639, 0.8023], ["O", 0.3937, 0.9225, 0.2375], ["O", 0.6155, 0.1731, 0.8541], ["O", 0.8782, 0.1669, 0.7809], ["Nd", 0.705, 0.4084, 0.7213], ["O", 0.8376, 0.0019, 0.5534], ["O", 0.3319, 0.3957, 0.5694], ["Nd", 0.8145, 0.5009, 0.4937], ["Y", 0.4496, 0.1474, 0.7905], ["Y", 0.4957, 0.5573, 0.5213], ["Y", 0.061, 0.1123, 0.7828], ["Y", 0.1772, 0.8193, 0.2916], ["Y", 0.8941, 0.2044, 0.521], ["O", 0.5101, 0.7121, 0.5773], ["O", 0.6272, 0.9154, 0.8274], ["Y", 0.8072, 0.8111, 0.286], ["O", 0.6002, 0.0273, 0.3158], ["Nd", 0.9061, 0.7871, 0.7027], ["O", 0.2635, 0.0394, 0.2827], ["O", 0.6187, 0.5498, 0.6999], ["O", 0.9107, 0.0168, 0.8617], ["O", 0.1498, 0.8614, 0.717], ["O", 0.9008, 0.34, 0.8822], ["O", 0.8063, 0.8172, 0.6279], ["O", 0.5616, 0.3663, 0.7996], ["O", 0.814, 0.4743, 0.3508], ["Nd", 0.2666, 0.6947, 0.4136], ["Y", 0.8814, 0.8349, 0.5423], ["Nd", 0.8202, 0.1445, 0.2792], ["Y", 0.4858, 0.1297, 0.2892], ["O", 0.1604, 0.8333, 0.3792], ["Y", 0.8042, 0.4902, 0.268], ["O", 0.1633, 0.474, 0.375], ["O", 0.8386, 0.8389, 0.3752], ["O", 0.047, 0.2439, 0.5919], ["O", 0.0689, 0.2436, 0.4688], ["Nd", 0.7242, 0.7705, 0.8213], ["O", 0.9479, 0.0364, 0.2733], ["O", 0.0453, 0.0467, 0.6999], ["O", 0.3693, 0.5096, 0.6765], ["Nd", 0.9354, 0.5, 0.6169], ["O", 0.9424, 0.8147, 0.7968], ["O", 0.7492, 0.5993, 0.8774], ["Y", 0.4901, 0.81, 0.278], ["Nd", 0.1812, 0.174, 0.5342], ["Y", 0.6297, 0.0673, 0.4033], ["O", 0.2597, 0.3592, 0.2865], ["O", 0.4927, 0.6183, 0.8029], ["O", 0.395, 0.2441, 0.7053], ["Nd", 0.2353, 0.7266, 0.6878], ["Nd", 0.5808, 0.727, 0.6659], ["Y", 0.2087, 0.4541, 0.6185], ["O", 0.6946, 0.2454, 0.2355], ["O", 0.175, 0.6359, 0.6003], ["O", 0.3885, 0.5681, 0.4523], ["O", 0.4639, 0.1334, 0.378], ["Y", 0.6107, 0.6885, 0.4062], ["Nd", 0.4953, 0.3839, 0.6251], ["O", 0.7217, 0.5753, 0.4249], ["O", 0.6003, 0.4352, 0.5376], ["Y", 0.9408, 0.3896, 0.3808], ["O", 0.1475, 0.1431, 0.3769], ["O", 0.5074, 0.8521, 0.432], ["O", 0.0682, 0.4568, 0.6835], ["O", 0.6908, 0.9113, 0.2333], ["O", 0.1896, 0.6553, 0.7817], ["O", 0.3447, 0.2442, 0.4631], ["Nd", 0.5578, 0.095, 0.6344], ["O", 0.7045, 0.6059, 0.2465], ["O", 0.3651, 0.9207, 0.8338], ["O", 0.1831, 0.3317, 0.7781], ["O", 0.3816, 0.1688, 0.5905], ["O", 0.5998, 0.071, 0.5462], ["O", 0.5971, 0.7213, 0.3198], ["Y", 0.4084, 0.4318, 0.7531], ["Y", 0.6797, 0.0107, 0.742], ["O", 0.9503, 0.6791, 0.5539], ["O", 0.3882, 0.6115, 0.2422], ["Y", 0.9292, 0.6976, 0.3853], ["O", 0.2941, 0.7222, 0.3235], ["Y", 0.7318, 0.3959, 0.853], ["Y", 0.2671, 0.3664, 0.4108], ["O", 0.9591, 0.3804, 0.2914], ["O", 0.4602, 0.8148, 0.7217], ["Nd", 0.1896, 0.8413, 0.5584], ["O", 0.4731, 0.4698, 0.3704], ["O", 0.3224, 0.9238, 0.6349], ["O", 0.9032, 0.5929, 0.6892], ["O", 0.5812, 0.1359, 0.7308], ["O", 0.6923, 0.2851, 0.443], ["O", 0.0074, 0.5785, 0.4331], ["O", 0.6791, 0.3303, 0.636], ["O", 0.6882, 0.7485, 0.4932], ["Y", 0.5983, 0.3728, 0.3835], ["Y", 0.2487, 0.035, 0.4178], ["Y", 0.9063, 0.0468, 0.6355], ["O", 0.7108, 0.0228, 0.6575], ["Y", 0.4924, 0.5082, 0.2823], ["O", 0.7697, 0.0489, 0.4601], ["Nd", 0.5046, 0.1945, 0.5102], ["H", 0.1384, 0.6515, 0.2008], ["H", 0.3608, 0.9207, 0.2022], ["H", 0.6766, 0.2252, 0.1983], ["H", 0.7121, 0.9022, 0.197], ["H", 0.4388, 0.977, 0.8581], ["H", 0.8341, 0.6607, 0.8942], ["H", 0.9584, 0.0002, 0.8895], ["H", 0.9835, 0.3961, 0.9009]]}, "definitions": "The barrier for holes is the channel's valence edge less the insulator's, and that for electrons is the insulator's conduction edge less the channel's. By our own rule, the glass's valence edge passes over one filled level for every 20 anions, which in oxides usually puts it 0.2 to 0.7 eV under the highest, and with nitrogen can put it further. Its conduction edge passes over up to as many empty levels that are spread over fewer than ten atoms.", "run_times": ["r²SCAN and HSE06 on the channel in our DFT code, 2 runs (3 to 12 atoms): 24 to 45 s each on 16 vCPUs (AMD EPYC, Intel Xeon).", "melt, quench and vibrations of the glass with PET-MAD, 6 runs (100 atoms): 1,949 to 3,194 s each on 4 vCPUs (AMD EPYC).", "r²SCAN relaxation of the glass in our DFT code, 6 runs (100 atoms): 125 to 705 s each on 16 vCPUs (AMD EPYC).", "levels of the glass in our DFT code, once with HSE06 and twice with dielectric-dependent PBE0, 6 runs (100 atoms): 237 to 841 s each on 16 vCPUs (AMD EPYC, Intel Xeon).", "melt and quench of the film with PET-MAD, 16 runs (127 atoms): 1,577 to 3,429 s each on 4 vCPUs (AMD EPYC).", "relaxation of the sheet on the film with PET-MAD and D3, 16 runs (163 atoms): 368 to 1,013 s each on 4 vCPUs (AMD EPYC).", "r²SCAN+rVV10 relaxation of the stack in our DFT code, 16 runs (163 atoms): 98 to 196 s each on 16 vCPUs (AMD EPYC, Intel Xeon)."]}